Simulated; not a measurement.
{"property": "binding energies and charge levels of a defect pair", "host": "zinc-blende CdTe", "formula": "CdTe", "space_group": "F-43m", "defect": "Ga on a site of Cd next to In on a site of Cd", "symbol": "Ga_Cd–In_Cd", "method": "The defects' values and the gaps are calculated by DFT, and not measured. The main ones are the hybrid HSE06's, with r²SCAN's beside them where those were obtained. The program is the DFT code, a plane-wave PAW code, at 420 eV, with one mean-value k-point in each supercell. In every functional the cell is held at r²SCAN's lattice, and the host's sites and the distances between them are r²SCAN's. At each charge r²SCAN relaxed many starts in the small cell (sites, bonds made or broken, spins and random moves), and the best of those in the main cell. HSE06 then relaxed the best few at the charges that might be stable, with further starts where a carrier might settle on one atom. Charged cells have Kumagai and Oba's correction (Phys. Rev. B 89, 195205), by our own code, with the static permittivity. Band edges are the perfect crystal's in the same functional, a hybrid's from a coarse mesh plus r²SCAN's change to a fine one, and they aren't shifted to the measured gap. As a check of the size, r²SCAN's lowest structures were relaxed again in the large cell. There is no spin–orbit coupling, dispersion term or vibrational energy. Each run's spin is collinear and fixed. Open shells with no net spin were tried only on dangling bonds in a covalent crystal, or where some moments had turned over by themselves. Holes on separate anions were mostly tried only with parallel spins, so their net spin is undecided.", "known_error": "Against 60 measured levels of pairs, most of them in Si and none a deep one in an oxide, this method's HSE06 missed by 0.09 eV on average and by at most 0.42, so close levels or spins may be in the wrong order, and 14 of the 60 came out metastable or at or beyond a band's edge. Against 18 measured binding energies HSE06 missed by 0.21 eV on average and by at most 0.74, nearly always binding too strongly. Other functionals' values weren't checked against measurements. Levels in wide-gap oxides and nitrides are probably less sure, since they move with the share of exact exchange. The large cell moved about 95% of r²SCAN's levels and bindings by 0.09 eV or less, though it tends to move a layered host's further. Searching 61 defects again, with three times the random moves, found a lower state in HSE06 for 5 of them, by 0.2 to 0.5 eV, and at 7 of 183 stable charges.", "definitions": "The two parts are nearest neighbours of their kinds of site, and an interstitial lies beside its partner or on an atom beside it. A binding energy is the separate parts' energy less the pair's, so it's positive where they attract. At a fixed charge the parts share it in the cheapest way that their counted states allow, which may leave a hole (h⁺) or an electron (e⁻) to the crystal. At a given Fermi level each has its own stable charge, and electrons come and go at that level. A neutral defect is the lowest of its neutral state and its charged ones with their carriers given to the crystal, at the band's edge or self-trapped. Each charge has the lowest sites, shape and spin that were found for it, so a level may join states on unlike sites. Levels are thermodynamic. Stable charges, structures and unlabelled values are HSE06's. A level at or just beyond an edge is of a localised state, and may lie inside the real gap, above all where HSE06's is too narrow. Another functional's values are for the same charges, from its own valence band, and may lie outside its own gap. They're left out where no such state was obtained in it, or its lowest isn't counted. A state isn't counted if a carrier has over 30% of its weight spread on the far half of the atoms, so shallow, hydrogen-like levels are missing, and such a donor or acceptor shows as charged across the gap. Nor is one in which the host breaks down at an extreme charge, by joining its anions with more holes than the parts bring or by further atoms leaving their sites, though most that have a milder charge's shape do count, as do most pairs with v_O at +2. Such states weren't searched in full. A state's energy is its cell's less the perfect cell's, with its electrons exchanged at the valence band's top and no reservoir for its atoms. Its nearest atoms are in Å from its middle. An atom's moment is the spin in its share of the cell, which can be a neighbour's dangling bond's. A small v is a vacancy.", "notes_with_values_in_HSE06_unless_they_name_another_method": [], "band_gap_eV": {"HSE06": 1.51, "r2SCAN": 1.17}, "binding_energies": {"at_fixed_charge": [{"reaction": "Ga_Cd(+1) + In_Cd(+1) → Ga_Cd–In_Cd(+2)", "binding_eV": {"HSE06": -0.31, "r2SCAN": -0.3, "r2SCAN_in_the_large_cell": -0.3}}, {"reaction": "Ga_Cd(+1) + In_Cd(+1) + 2 e⁻ → Ga_Cd–In_Cd(0)", "binding_eV": {"HSE06": 0.02}}], "by_fermi_level_in_HSE06": [{"fermi_level": "the valence band's top", "reaction": "Ga_Cd(+1) + In_Cd(+1) → Ga_Cd–In_Cd(+2)", "binding_eV": {"HSE06": -0.31}}, {"fermi_level": "mid-gap", "reaction": "Ga_Cd(+1) + In_Cd(+1) → Ga_Cd–In_Cd(+2)", "binding_eV": {"HSE06": -0.31}}, {"fermi_level": "the conduction band's bottom", "reaction": "Ga_Cd(+1) + In_Cd(+1) + 2 e⁻ → Ga_Cd–In_Cd(0)", "binding_eV": {"HSE06": 0.02}}], "between_neutral_defects_in_HSE06": {"binding_eV": {"HSE06": 0.02}, "with_their_carriers_in_the_crystal": ["Ga_Cd(+1)", "In_Cd(+1)"]}}, "stable_charges_in_HSE06": [2, 0], "charge_transition_levels": [{"transition": "(+2/0)", "above_valence_band_eV": {"HSE06": 1.35, "r2SCAN": 1.07, "r2SCAN_in_the_large_cell": 1.08}, "below_conduction_band_in_HSE06_eV": 0.16}], "levels_of_metastable_charges_between": [{"transition": "(+2/+1)", "above_valence_band_eV": {"HSE06": 1.38, "r2SCAN": 1.08, "r2SCAN_in_the_large_cell": 1.09}, "below_conduction_band_in_HSE06_eV": 0.13}, {"transition": "(+1/0)", "above_valence_band_eV": {"HSE06": 1.32, "r2SCAN": 1.07, "r2SCAN_in_the_large_cell": 1.06}, "below_conduction_band_in_HSE06_eV": 0.2}], "parts_alone": {"Ga_Cd": {"stable_charges_in_HSE06": [1], "charge_transition_levels": []}, "In_Cd": {"stable_charges_in_HSE06": [1], "charge_transition_levels": []}}, "states": [{"method": "HSE06", "charge": 2, "stable_for_fermi_levels_eV": [0.0, 1.35], "net_spin_μB": 0, "structure": "One Ga lies on a 4-fold site of Cd, with 4 Te at 2.66 to 2.72 Å. One In lies on a 4-fold site of Cd, with 4 Te at 2.81 to 2.88 Å. Those two atoms are 4.62 Å apart.", "energy_eV": {"HSE06": 7130.318}, "of_which_Kumagai_Oba_correction_eV": 0.329, "nearest_atoms": ["Ga -1.63 0.00 1.63", "In 1.63 0.00 -1.63", "Te -3.18 1.50 0.08", "Te -0.08 1.50 3.18", "Te -3.15 -1.58 3.15", "Te -0.07 -1.58 0.07", "Te 0.02 1.59 -3.29", "Te 3.29 1.59 -0.02", "Te 3.24 -1.67 -3.24"]}, {"method": "HSE06", "charge": 1, "stable_for_fermi_levels_eV": null, "net_spin_μB": 1, "structure": "One Ga lies on a 4-fold site of Cd, with 4 Te at 2.77 to 2.85 Å. One In lies on a 4-fold site of Cd, with 4 Te at 2.83 Å. Those two atoms are 4.79 Å apart. Its largest moments, in μB, are 0.21 on Ga and 0.14 on Te.", "energy_eV": {"HSE06": 7131.702}, "of_which_Kumagai_Oba_correction_eV": 0.076}, {"method": "HSE06", "charge": 0, "stable_for_fermi_levels_eV": [1.35, 1.51], "net_spin_μB": 0, "structure": "One Ga lies between the sites, with 3 Te at 2.92 Å and 3 Cd at 3.25 to 3.27 Å. One In lies on a 4-fold site of Cd, with 4 Te at 2.77 to 2.84 Å. A 4-fold site of Cd is empty, 2.02 Å from the Ga and 4.56 Å from the In. Those two atoms are 6.34 Å apart.", "energy_eV": {"HSE06": 7133.017}, "of_which_Kumagai_Oba_correction_eV": 0, "nearest_atoms": ["Ga 0.80 -1.85 1.86", "In -0.44 2.54 -2.54", "Te -1.82 0.84 -0.84", "Te 1.24 -2.31 -1.00", "Te -1.99 4.22 -4.22", "Te -2.05 -2.30 2.29", "Te 1.24 1.00 2.31", "Te 1.25 0.98 -4.22", "Te 1.25 4.21 -0.99", "Cd -0.48 -3.97 3.97", "Cd 2.93 -0.57 3.98", "Cd 2.93 -3.98 0.57", "Te 1.27 -2.32 5.57", "Te 1.27 -5.57 2.31", "Te 4.52 -2.31 2.31"], "next_state_found": {"method": "HSE06", "higher_by_eV": {"HSE06": 0.07}, "net_spin_μB": 0, "structure": "One Ga lies between the sites, with 3 Te at 2.90 to 3.00 Å and 3 Cd at 3.28 to 3.30 Å. One In lies on a 4-fold site of Cd, with 4 Te at 2.78 to 2.84 Å. A 4-fold site of Cd is empty, 2.00 Å from the Ga and 4.68 Å from the In. Those two atoms are 5.12 Å apart."}}], "search": {"charges_tried": [-2, -1, 0, 1, 2, 3, 4], "r2SCAN_relaxations_in_the_small_cell": 322, "r2SCAN_relaxations_in_the_main_cell": 27, "HSE06_relaxations": 10}, "host_crystal": {"lattice": "relaxed in r²SCAN", "primitive_cell_Å": ["3.2787 -3.2787 0.0000", "-3.2787 0.0000 -3.2787", "3.2787 3.2787 0.0000"], "atoms_Å": ["Cd 0.0000 0.0000 0.0000", "Te 1.6394 -1.6394 -1.6393"], "static_permittivity_in_r2SCAN_xx_yy_zz": [10.7, 10.7, 10.7], "supercells": {"small": {"atoms": 64, "nearest_image_Å": 13.1}, "main": {"atoms": 216, "nearest_image_Å": 19.7, "matrix": [[-3, -6, -3], [-3, 0, 3], [-3, 0, -3]], "k_point": [0.23, -0.23, -0.25]}, "large": {"atoms": 304, "nearest_image_Å": 24.1}}}, "run_times": ["search of many r²SCAN relaxations, four at a time, in the small cell, 11 runs (64 atoms): 1,565 to 6,142 s each on 16 vCPUs (AMD EPYC).", "r²SCAN relaxation, in the main cell, 28 runs: 7 to 28 s each on one H100.", "HSE06 band edges, in the primitive cell (2 atoms): 16 s on 32 vCPUs (AMD EPYC).", "r²SCAN band edges, in the primitive cell, 2 runs (2 atoms): 8 to 29 s each on 32 vCPUs (AMD EPYC).", "HSE06 relaxation, in the main cell, 11 runs: 29 to 180 s each on one H100.", "r²SCAN relaxation, in the large cell, 4 runs: 12 to 33 s each on one H100."]}